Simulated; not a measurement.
{"series": "GaSe in alternating (ABA) stacking", "what_changes": "the number of layers", "about": "These values are gathered from the members' own records, and the series may have further members that aren't given here. A pair of members is compared in the methods that have both. The methods disagree on it if two put it in opposite orders, each by more than any stated margin, and it's otherwise too close to tell if one is within that margin. Signs are counted likewise. A percentage is null where the mean size is within the margin. Agreement between methods doesn't show that they're right.", "quantities": [{"quantity": "the potential's step, in mV", "methods_and_checks": ["Plane-wave PAW DFT in VASP, for free-standing layers with static nuclei, each in its method's own structure. Any values in HSE06 or the RPA are instead single points on the r²SCAN+rVV10 structures. Each layer's type of structure is assumed, and it may never have been made in that form. A stacking's letters are its planes' sites from the bottom, with capitals for the anions and a space between layers. A step is the electrostatic potential in the vacuum above less that below. r²SCAN+rVV10's steps are 10% off measured ones in bilayers and 20% in thicker stacks, for BN and dichalcogenides. It puts MoS₂'s above those of WS₂, MoSe₂ and WSe₂, where the one study of all four puts it lowest. Binding energies and gaps weren't checked against measurements. "], "members": [{"member": "3 layers, as AbbA BccB AbbA", "r²SCAN+rVV10": 0.0, "LDA": 0.0, "HSE06-D3(BJ)": 0.0}, {"member": "3 layers, as AbbA CaaC AbbA", "r²SCAN+rVV10": 0.0, "LDA": 0.0, "HSE06-D3(BJ)": 0.0}, {"member": "4 layers, as AbbA BccB AbbA BccB", "r²SCAN+rVV10": -16.9, "LDA": -30.6, "HSE06-D3(BJ)": -14.8}, {"member": "5 layers, as AbbA BccB AbbA BccB AbbA", "r²SCAN+rVV10": 0.0, "LDA": 0.0, "HSE06-D3(BJ)": 0.0}, {"member": "5 layers, as AbbA CaaC AbbA CaaC AbbA", "r²SCAN+rVV10": 0.0, "LDA": 0.0, "HSE06-D3(BJ)": 0.0}], "agreement": {"margin": 2.0, "all methods": {"on_each_member's_sign": {"agree": 1, "disagree": 0}, "on_each_pair's_order": {"disagree": 0, "too_close_to_tell": 6}}, "LDA against r²SCAN+rVV10": {"on_each_member's_sign": {"agree": 1, "disagree": 0}, "on_each_pair's_order": {"disagree": 0, "too_close_to_tell": 6}, "mean_difference": -2.74, "mean_absolute_difference_as_percent_of_the_mean_size": 81.1, "mean_absolute_difference_in_changes_between_members_as_percent_of_their_mean_size": 81.1}, "HSE06-D3(BJ) against r²SCAN+rVV10": {"on_each_member's_sign": {"agree": 1, "disagree": 0}, "on_each_pair's_order": {"disagree": 0, "too_close_to_tell": 6}, "mean_difference": 0.42, "mean_absolute_difference_as_percent_of_the_mean_size": 12.4, "mean_absolute_difference_in_changes_between_members_as_percent_of_their_mean_size": 12.4}}}, {"quantity": "the binding energy per interface, in meV/Å²"}, {"quantity": "the gap, in eV", "methods_and_checks": ["Plane-wave PAW DFT in VASP, for free-standing layers with static nuclei, each in its method's own structure. Any values in HSE06 or the RPA are instead single points on the r²SCAN+rVV10 structures. Each layer's type of structure is assumed, and it may never have been made in that form. A stacking's letters are its planes' sites from the bottom, with capitals for the anions and a space between layers. A step is the electrostatic potential in the vacuum above less that below. r²SCAN+rVV10's steps are 10% off measured ones in bilayers and 20% in thicker stacks, for BN and dichalcogenides. It puts MoS₂'s above those of WS₂, MoSe₂ and WSe₂, where the one study of all four puts it lowest. Binding energies and gaps weren't checked against measurements. "], "members": [{"member": "3 layers, as AbbA BccB AbbA", "r²SCAN+rVV10": 1.824, "LDA": 1.316, "HSE06": 2.239}, {"member": "3 layers, as AbbA CaaC AbbA", "r²SCAN+rVV10": 1.829, "LDA": 1.327, "HSE06": 2.244}, {"member": "4 layers, as AbbA BccB AbbA BccB", "r²SCAN+rVV10": 1.712, "LDA": 1.188, "HSE06": 2.125}, {"member": "5 layers, as AbbA BccB AbbA BccB AbbA", "r²SCAN+rVV10": 1.632, "LDA": 1.104, "HSE06": 2.044}, {"member": "5 layers, as AbbA CaaC AbbA CaaC AbbA", "r²SCAN+rVV10": 1.634, "LDA": 1.108, "HSE06": 2.045}], "agreement": {"margin": 0.01, "all methods": {"on_each_member's_sign": {"disagree": 0}, "on_each_pair's_order": {"agree": 8, "disagree": 0, "too_close_to_tell": 2}}, "LDA against r²SCAN+rVV10": {"on_each_member's_sign": {"disagree": 0}, "on_each_pair's_order": {"agree": 8, "disagree": 0, "too_close_to_tell": 2}, "mean_difference": -0.518, "mean_absolute_difference_as_percent_of_the_mean_size": 30.0, "mean_absolute_difference_in_changes_between_members_as_percent_of_their_mean_size": 12.0}, "HSE06 against r²SCAN+rVV10": {"on_each_member's_sign": {"disagree": 0}, "on_each_pair's_order": {"agree": 8, "disagree": 0, "too_close_to_tell": 2}, "mean_difference": 0.413, "mean_absolute_difference_as_percent_of_the_mean_size": 23.9, "mean_absolute_difference_in_changes_between_members_as_percent_of_their_mean_size": 1.9}}}]}